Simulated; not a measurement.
{"formula": "Mg5FeO6", "space_group": "C2/m", "property": "magnetic ordering temperature, exchange couplings and magnons", "method": {"name": "r²SCAN+U (U = 2.5 eV on Fe) fit to collinear orders' energies, with a classical Monte Carlo", "program": "The DFT code and UppASD 6.0.2", "known_error": "On oxides and fluorides with a U it was mostly too low, and came within a quarter of the measured ordering temperature for 7 of 9 in our first test but only 1 of 11 in a second, where it gave 0.1 to 2 times the measured one, and it was far too high for a ferromagnetic iodide."}, "notes": ["The couplings are from the energies of collinear orders, with the relaxed crystal held. 10 runs were made, in cells of up to 24 atoms. The k-meshes have 45 to 48 points.", "They are fitted to E = −Σ J e·e over pairs of unit vectors, so a positive J favours parallel spins. There are 5 couplings, out to 6.7 Å, which take in those of longer bonds. They have as many terms as there are energies, so nothing tests the fit.", "The magnons are from linear spin-wave theory without anisotropy.", "The Curie–Weiss temperature is much rougher than an ordering temperature, and can have the wrong sign where couplings compete.", "A coupling's neighbours are the number of such pairs that an atom of its first site has, on average.", "With the same couplings, quantum spins S would have mean-field and Curie–Weiss temperatures (S + 1)/S times as large as these classical ones.", "With a U the couplings and magnons may still be too strong. Classical spins order too low, which can hide that in the temperature.", "The remaining notes are on the crystal's structure and ground state.", "In our tests on oxides, the gap in r²SCAN with a U missed measured ones by 0.5 eV on average, and was about as often too wide as too narrow.", "r²SCAN+U can choose the wrong magnetic order, or give one to a crystal that really has none."], "caution": "The crystal's structure or ground state is in some doubt; see the notes after the results.", "values": {"neel_temperature_K": 3.7, "mean_field_temperature_K": 5.4, "curie_weiss_temperature_K": -2.3, "model_keeps_the_order": true, "magnon_bandwidth_meV": 0.96, "fastest_magnon_speed_km_per_s": 0.42, "slowest_magnon_speed_km_per_s": 0.12, "mean_spins_with_what_they_induce_μB": {"Fe": 4.0}, "chief_couplings": [{"pair": "Fe–Fe", "distance_Å": 5.19, "neighbours": 4, "spins": "parallel", "J_meV": 0.12}, {"pair": "Fe–Fe", "distance_Å": 5.19, "neighbours": 2, "spins": "parallel", "J_meV": -0.03}, {"pair": "Fe–Fe", "distance_Å": 5.19, "neighbours": 2, "spins": "opposed", "J_meV": -0.02}, {"pair": "Fe–Fe", "distance_Å": 5.95, "neighbours": 2, "spins": "opposed", "J_meV": -0.39}, {"pair": "Fe–Fe", "distance_Å": 6.68, "neighbours": 4, "spins": "opposed", "J_meV": -0.04}]}, "structure": {"cell": {"a": 5.19, "b": 8.976, "c": 5.189, "beta": 110.05}, "sites": [["Mg", "2a", 0, 0, 0], ["Mg", "4g", 0, 0.3347, 0], ["Mg", "4h", 0, 0.1653, 0.5], ["Fe", "2d", 0, 0.5, 0.5], ["O", "4i", 0.2426, 0, 0.7577], ["O", "8j", 0.2484, 0.1701, 0.2491]], "relaxed_in": "r²SCAN+U (U = 2.5 eV on Fe)", "starting_structure": "a calculated one from the Alexandria database"}, "ground_state": {"method": "r²SCAN+U", "program": "dft", "energy_above_hull_meV_per_atom": 10, "magnetic_order": "antiferromagnetic"}, "notes_on_the_results": {"notes": ["All of one atom's couplings add up to: Fe +1.39 meV. In such a sum each counts as positive where it favours this order. In the model, parallel spins lie 0.99 meV per spin above this order, with the structure held.", "In the model this order is stable against every small turn, so no spiral, canting or other order lies lower.", "The remaining notes are on the crystal's structure and ground state.", "The lowest calculated mixture of competing phases rests on the fitted energy of Fe, with which that metal's compounds are usually off by 0.1 eV for each of its atoms, and seldom by over 0.3. Alloys and other metal-rich compounds of Fe are left out in r²SCAN+U, and one of them might lower the mixture."]}, "run_times": {"this_property": ["r²SCAN+U single point, 6 runs (24 atoms, spin-polarised): from 19 s (45 k-points) to 26 s (48 k-points) on 4 vCPUs (AMD EPYC), summing to 2.1 min.", "r²SCAN+U single point, 4 runs (24 atoms, 48 k-points, spin-polarised): 9 to 19 s each on 16 vCPUs (AMD EPYC), summing to 54 s.", "UppASD, classical Heisenberg Monte Carlo temperature scan with the model's ground state and spin waves (2 spins and 14 couplings per cell, supercells of some thousands of spins): 17 s on 16 vCPUs (AMD EPYC).", "Together these used 27 vCPU-minutes."]}}